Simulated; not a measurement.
{"formula": "(H3O)(H2)Cl·2H2O", "space_group": "Cc", "property": "refractive index and optical absorption", "method": {"name": "r²SCAN+rVV10 by independent particles, moved to HSE06's gap, without excitons, local fields, phonons or spin–orbit coupling", "program": "dft", "known_error": "In our tests on three crystals of molecules or rare-gas atoms the refractive index was 6 to 9% too high, partly because their relaxed cells are denser than the measured ones."}, "notes": ["The onsets rest on HSE06's gap, which is too narrow in such crystals, and leave out excitons, which lower a real edge and so take back much of that error, or reverse it. In our two tests, that gap lay 0.3 and 0.4 eV above the measured edge of absorption.", "The remaining notes are on the crystal's structure and ground state.", "In a crystal of molecules, the gap in r²SCAN+rVV10 was typically 35 to 45% narrower than by G₀W₀ in our tests."], "caution": "The crystal's structure or ground state is in some doubt; see the notes after the results.", "values": {"refractive_index_at_long_wavelengths": 1.47, "electronic_permittivity": 2.15, "refractive_index_at_589_nm": 1.48, "refractive_index_at_589_nm_by_polarisation": {"at 3° from c": 1.45, "along b": 1.48, "nearly perpendicular to the bc plane": 1.49}, "birefringence_at_long_wavelengths": 0.039, "birefringence_at_589_nm": 0.04, "abbe_number": 63, "onset_of_direct_absorption_at_1_per_μm_eV": 7.76, "onset_above_band_gap_eV": 0.14, "onset_of_direct_absorption_at_10_per_μm_eV": 8.02, "direct_absorption_at_589_nm_per_μm": 0, "efficiency_of_an_ideal_solar_cell_0.5_μm_thick_by_direct_absorption_percent": 0.0}, "structure": {"cell": {"a": 8.967, "b": 9.112, "c": 6.434, "beta": 105.22}, "sites": [["O", "4a", 0, 0.0455, 0], ["O", "4a", 0.0787, 0.2883, 0.1939], ["O", "4a", 0.2391, 0.4467, 0.9612], ["H", "4a", 0.0308, 0.1429, 0.0807], ["H", "4a", 0.1332, 0.2711, 0.346], ["H", "4a", 0.0807, 0.0301, 0.5618], ["H", "4a", 0.1925, 0.4079, 1.0717], ["H", "4a", 0.2299, 0.3651, 0.8586], ["H", "4a", 0.3804, 0.1213, 0.237], ["H", "4a", 0.4246, 0.1813, 0.2013], ["H", "4a", 0.4778, 0.1705, 0.6952], ["H", "4a", 0.3892, 0.5053, 1.0028], ["Cl", "4a", 0.2333, 0.1853, 0.656]], "relaxed_in": "r²SCAN+rVV10", "starting_structure": "a calculated one from the Alexandria database"}, "ground_state": {"method": "r²SCAN+rVV10", "program": "dft", "energy_above_hull_meV_per_atom": 10, "magnetic_order": "none"}, "notes_on_the_results": {"notes": ["Every transition is moved up by 0.98 eV, which makes the least direct gap 7.73 eV, as in HSE06. The band gap in HSE06 is 7.63 eV, and without phonons nothing is absorbed between the two.", "The transition across r²SCAN+rVV10's least direct gap, at Γ, is weak: its Kane energy 2|p|²/m is 0.77 eV, as a mean over polarisations. That is summed over the 2 transitions within about 0.03 eV of the lowest. The first transition at that point whose mean Kane energy is 1 eV or more lies 0.20 eV higher.", "Some polarisation reaches 1 per μm at 7.73 eV, and at 7.90 eV all of them do, a spread of 0.17 eV. The first polarisation lies at 6° from c and the last at 5° from a, 85° apart.", "Up to 15 eV, the mean ε₂, smoothed by 0.1 eV, has peaks of 1.4 at 8.4 eV, 1.5 at 9.1 eV, 1.8 at 9.9 eV and 2.6 at 12.9 eV.", "The remaining notes are on the crystal's structure and ground state.", "The crystal's relaxation moved far from the starting structure."]}, "run_times": {"this_property": ["HSE06 single point with band energies (26 atoms, 3×3×3 k-mesh, bands at 6 k-points): 18 s on 16 vCPUs (Intel Xeon).", "r²SCAN+rVV10 single point with independent-particle optics (26 atoms, 75 k-points, 104 bands, k·p interpolation between the k-points): 17 s on 16 vCPUs (Intel Xeon).", "r²SCAN+rVV10 single point with independent-particle optics (26 atoms, 75 k-points, 1 k-point for the optics, 49 empty bands): 18 s on 16 vCPUs (Intel Xeon).", "Together these used 14 vCPU-minutes."]}}